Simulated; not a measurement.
{"material": "amorphous Ta₀.₆Ti₀.₄O₂.₃ on GaAs", "family": "amorphous insulators on silicon, germanium and other cubic channels", "design": {"channel": "GaAs", "host": "Ta", "guest": "Ti", "share": 0.4, "nitrogen": 0}, "what": "one cell of amorphous Ta₀.₆Ti₀.₄O₂.₃", "formula": "Ta18Ti12O69", "method": "Quenched from the melt with the learned potential PET-MAD, which also gave the vibrations, and relaxed with its cell in r²SCAN (our DFT code). The gap with vibrations is from one snapshot, so its difference from the gap at rest is noisy. A gap is at Γ. It passes over one filled level for every 20 anions, and up to as many empty ones that are spread over fewer than ten atoms. The optical permittivity is from r²SCAN in VASP.", "check_against_measurements": {"summary": "This method failed its check, against internal photoemission from one group on 12 channels and photoemission from seven groups on silicon. Between channels, a change in the insulator's conduction edge over the channel's valence edge was 0.68 eV off (root mean square), where 0.5 was allowed and predicting no change gives 0.70. A change of insulator was 0.69 eV off for electrons, against 0.64, and 0.87 for holes, against 0.92. Without silica, both were about twice as far off as predicting no change. Against internal photoemission, the conduction edges of insulators other than silica lay 0.5 eV too low on silicon, on average, and 0.5 eV too high on germanium. Barriers for holes were 0.7 eV too high on average, and Al₂O₃'s and HfO₂'s on silicon 0.9 to 2.3 eV too high. Nine of the alloy channels weren't compared, SiGe among them. The channel's gap, which the barrier for electrons subtracts, is unchecked, as are the density, the permittivity and the bonds.", "properties": {}}, "caveats": ["By our own rule, a cell is partly crystallised if its cations' strongest Bragg peak is over half a perfect crystal's. Glassy ones have 0.15 to 0.4 of it, and some lie between.", "The hybrid's gaps of these glasses can miss those of real films by about 2 eV either way. Silica's is 9.9 eV against a measured 8.9 (Afanas'ev and Stesmans, 2000)."], "quench_ps": 14.1, "partly_crystallised": false, "density_g_cm3": 5.549, "optical_permittivity_zz": 4.115, "gap_ev": {"r2scan": 3.734, "hse06": 4.894, "dielectric_dependent_pbe0": 5.596, "dielectric_dependent_pbe0_with_vibrations": 5.306}, "cations": {"Ta": {"anions_around": 5.5, "median_bond_angstrom": 1.934}, "Ti": {"anions_around": 5.167, "median_bond_angstrom": 1.891}}, "largest_force_left_ev_angstrom": 0.044, "structure_from_learned_potential": {"lattice_angstrom": [[11.311, 0.0, 0.0], [0.0, 11.311, 0.0], [0.0, 0.0, 11.311]], "sites_fractional": [["O", 0.2455, 0.9203, 0.6556], ["Ta", 0.0123, 0.8957, 0.9193], ["Ta", 0.3107, 0.8495, 0.0346], ["O", 0.7871, 0.1884, 0.687], ["O", 0.4809, 0.877, 0.0798], ["O", 0.7085, 0.2055, 0.3331], ["O", 0.016, 0.3738, 0.2314], ["Ta", 0.7627, 0.2162, 0.5227], ["O", 0.607, 0.6504, 0.1519], ["O", 0.8164, 0.6221, 0.4423], ["Ti", 0.519, 0.7929, 0.4673], ["O", 0.1391, 0.3585, 0.9993], ["O", 0.6821, 0.3706, 0.1097], ["O", 0.336, 0.4183, 0.8225], ["O", 0.4866, 0.2317, 0.6455], ["Ta", 0.6872, 0.5268, 0.4768], ["O", 0.3194, 0.6235, 0.7626], ["O", 0.2577, 0.3149, 0.2385], ["Ti", 0.9204, 0.6531, 0.9264], ["O", 0.3535, 0.6713, 0.0106], ["O", 0.1472, 0.3239, 0.442], ["Ta", 0.3158, 0.3226, 0.3968], ["O", 0.3595, 0.0403, 0.2647], ["O", 0.8099, 0.0372, 0.2315], ["Ti", 0.4517, 0.0515, 0.1415], ["O", 0.9314, 0.2613, 0.8813], ["O", 0.3304, 0.168, 0.476], ["O", 0.3355, 0.02, 0.0336], ["Ti", 0.86, 0.9232, 0.14], ["O", 0.8358, 0.0616, 0.4602], ["Ta", 0.3936, 0.8646, 0.7227], ["O", 0.4562, 0.2271, 0.8836], ["O", 0.0529, 0.0629, 0.5577], ["O", 0.4624, 0.7582, 0.6197], ["O", 0.5571, 0.6064, 0.8514], ["O", 0.4214, 0.9414, 0.469], ["O", 0.0226, 0.1271, 0.3183], ["Ta", 0.4107, 0.5589, 0.9052], ["O", 0.6505, 0.8762, 0.4565], ["O", 0.3348, 0.4891, 0.4003], ["O", 0.6998, 0.5458, 0.6485], ["Ti", 0.8202, 0.1427, 0.8407], ["Ta", 0.0191, 0.4024, 0.8917], ["O", 0.5304, 0.2037, 0.1242], ["O", 0.013, 0.5403, 0.9957], ["Ti", 0.3702, 0.2704, 0.7469], ["Ta", 0.2176, 0.6098, 0.3827], ["O", 0.9741, 0.8695, 0.2472], ["Ti", 0.1529, 0.0466, 0.6826], ["O", 0.0538, 0.6597, 0.3618], ["O", 0.2448, 0.1709, 0.7301], ["Ta", 0.2402, 0.5013, 0.6797], ["O", 0.3022, 0.7419, 0.4145], ["O", 0.3199, 0.3793, 0.6032], ["Ti", 0.153, 0.4108, 0.1581], ["O", 0.9232, 0.8444, 0.4622], ["O", 0.7665, 0.5646, 0.9915], ["O", 0.2694, 0.8273, 0.1964], ["O", 0.3154, 0.8402, 0.8641], ["O", 0.8575, 0.6076, 0.2145], ["Ti", 0.0182, 0.2801, 0.3636], ["Ta", 0.9085, 0.7292, 0.3399], ["O", 0.1754, 0.5753, 0.5474], ["Ti", 0.6131, 0.3006, 0.2588], ["O", 0.7679, 0.713, 0.8287], ["Ta", 0.4622, 0.0952, 0.5459], ["O", 0.2, 0.5502, 0.219], ["Ti", 0.7072, 0.0093, 0.3597], ["Ta", 0.7144, 0.5349, 0.8111], ["O", 0.161, 0.9359, 0.3931], ["Ta", 0.5725, 0.2943, 0.9765], ["Ta", 0.5972, 0.8177, 0.1893], ["Ta", 0.0044, 0.9898, 0.4156], ["O", 0.4557, 0.0157, 0.6931], ["O", 0.6984, 0.1745, 0.9288], ["O", 0.5498, 0.8614, 0.8236], ["O", 0.4764, 0.4366, 0.0036], ["Ta", 0.6994, 0.856, 0.878], ["O", 0.4822, 0.7921, 0.303], ["O", 0.5878, 0.9915, 0.2407], ["Ti", 0.3045, 0.8992, 0.3369], ["O", 0.7031, 0.8788, 0.0438], ["O", 0.6753, 0.3575, 0.5215], ["O", 0.6776, 0.4578, 0.3101], ["O", 0.4794, 0.3023, 0.3461], ["Ta", 0.7258, 0.5361, 0.1506], ["O", 0.6193, 0.1018, 0.4922], ["O", 0.5641, 0.6269, 0.4556], ["O", 0.7974, 0.972, 0.8163], ["O", 0.9087, 0.7836, 0.0223], ["O", 0.0516, 0.0096, 0.8017], ["O", 0.1064, 0.4334, 0.7547], ["O", 0.1413, 0.8776, 0.0113], ["O", 0.8989, 0.2963, 0.4721], ["O", 0.8862, 0.5057, 0.8163], ["O", 0.7552, 0.8195, 0.2605], ["O", 0.0105, 0.7482, 0.8312], ["O", 0.9212, 0.0087, 0.0113], ["O", 0.6572, 0.3876, 0.8532]]}, "structure_after_r2scan": {"lattice_angstrom": [[11.554, -0.164, -0.223], [-0.164, 11.172, -0.168], [-0.223, -0.168, 11.451]], "sites_fractional": [["O", 0.2617, 0.9168, 0.6792], ["Ta", 0.0124, 0.9141, 0.9223], ["Ta", 0.307, 0.8414, 0.0332], ["O", 0.7761, 0.1866, 0.6729], ["O", 0.478, 0.8776, 0.0864], ["O", 0.7203, 0.2223, 0.3274], ["O", 0.0106, 0.3543, 0.2292], ["Ta", 0.7685, 0.2177, 0.5079], ["O", 0.6045, 0.6515, 0.1434], ["O", 0.812, 0.6195, 0.4496], ["Ti", 0.5157, 0.789, 0.4719], ["O", 0.1114, 0.37, 0.9999], ["O", 0.6821, 0.3692, 0.1064], ["O", 0.3268, 0.4133, 0.829], ["O", 0.4909, 0.2415, 0.6376], ["Ta", 0.6795, 0.5284, 0.4754], ["O", 0.3171, 0.6212, 0.7687], ["O", 0.259, 0.2982, 0.222], ["Ti", 0.911, 0.6682, 0.898], ["O", 0.3426, 0.6614, 0.0166], ["O", 0.1575, 0.3215, 0.4285], ["Ta", 0.3218, 0.3132, 0.3768], ["O", 0.3655, 0.0379, 0.2696], ["O", 0.8108, 0.0335, 0.2346], ["Ti", 0.4504, 0.048, 0.1464], ["O", 0.9117, 0.2749, 0.8746], ["O", 0.3397, 0.1697, 0.467], ["O", 0.3294, 0.0155, 0.0424], ["Ti", 0.8654, 0.9218, 0.1479], ["O", 0.8373, 0.0579, 0.4569], ["Ta", 0.4183, 0.8751, 0.7312], ["O", 0.4507, 0.2223, 0.8757], ["O", 0.0624, 0.0479, 0.5685], ["O", 0.4677, 0.7614, 0.6271], ["O", 0.548, 0.6096, 0.8567], ["O", 0.4189, 0.9384, 0.4709], ["O", 0.0232, 0.1172, 0.3289], ["Ta", 0.4058, 0.556, 0.9097], ["O", 0.6461, 0.8701, 0.4715], ["O", 0.3343, 0.4814, 0.3987], ["O", 0.6775, 0.5451, 0.6478], ["Ti", 0.8038, 0.1588, 0.827], ["Ta", 0.005, 0.4193, 0.8823], ["O", 0.5316, 0.1996, 0.117], ["O", 0.0133, 0.5701, 0.9681], ["Ti", 0.3758, 0.2748, 0.7369], ["Ta", 0.2139, 0.5964, 0.3883], ["O", 0.9677, 0.8546, 0.2578], ["Ti", 0.1641, 0.0377, 0.6941], ["O", 0.0493, 0.6452, 0.3724], ["O", 0.2545, 0.1699, 0.7172], ["Ta", 0.2358, 0.4969, 0.6857], ["O", 0.2985, 0.7341, 0.4088], ["O", 0.3221, 0.3837, 0.6113], ["Ti", 0.1432, 0.393, 0.1599], ["O", 0.9293, 0.8392, 0.4725], ["O", 0.7618, 0.5664, 0.9882], ["O", 0.2709, 0.8266, 0.1937], ["O", 0.3635, 0.8384, 0.876], ["O", 0.8501, 0.6124, 0.2164], ["Ti", 0.0201, 0.2741, 0.3669], ["Ta", 0.9109, 0.7176, 0.3508], ["O", 0.1792, 0.5681, 0.5499], ["Ti", 0.6174, 0.3046, 0.2541], ["O", 0.7536, 0.718, 0.8242], ["Ta", 0.4721, 0.1003, 0.5375], ["O", 0.1854, 0.5363, 0.2256], ["Ti", 0.7141, 0.9873, 0.362], ["Ta", 0.6953, 0.5387, 0.8089], ["O", 0.1637, 0.9308, 0.3919], ["Ta", 0.5663, 0.2901, 0.9726], ["Ta", 0.591, 0.8168, 0.1937], ["Ta", 0.0132, 0.9801, 0.4233], ["O", 0.4736, 0.0256, 0.6848], ["O", 0.686, 0.1755, 0.9182], ["O", 0.5797, 0.89, 0.8264], ["O", 0.4789, 0.435, 0.0028], ["Ta", 0.7194, 0.8673, 0.8953], ["O", 0.4814, 0.7905, 0.3048], ["O", 0.5904, 0.9927, 0.2501], ["Ti", 0.3053, 0.8961, 0.3375], ["O", 0.7014, 0.8854, 0.0587], ["O", 0.6839, 0.3596, 0.5117], ["O", 0.6702, 0.4668, 0.3039], ["O", 0.4818, 0.3009, 0.3339], ["Ta", 0.7206, 0.5388, 0.1413], ["O", 0.6221, 0.1039, 0.4782], ["O", 0.5558, 0.6238, 0.4541], ["O", 0.8278, 0.9869, 0.8467], ["O", 0.8875, 0.8013, 0.9984], ["O", 0.0704, 0.0272, 0.8188], ["O", 0.0969, 0.4339, 0.7534], ["O", 0.1467, 0.8535, 0.9859], ["O", 0.9108, 0.2952, 0.4782], ["O", 0.8682, 0.5131, 0.8066], ["O", 0.7441, 0.8244, 0.2804], ["O", 0.9916, 0.7731, 0.8145], ["O", 0.9628, 0.0068, 0.0529], ["O", 0.6424, 0.3888, 0.8505]]}, "run_times": ["r²SCAN and HSE06 on the channel's crystal in our DFT code (8 atoms): 46 s on 16 vCPUs (Intel Xeon).", "melt, quench and vibrations of the glass with PET-MAD, 6 runs (99 atoms): 1,526 to 2,087 s each on 4 vCPUs (AMD EPYC).", "r²SCAN relaxation of the glass in our DFT code, 6 runs (99 atoms): 142 to 1,364 s each on 16 vCPUs (AMD EPYC, Intel Xeon).", "levels of the glass in our DFT code, once with HSE06 and twice with dielectric-dependent PBE0, 6 runs (99 atoms): 264 to 452 s each on 16 vCPUs (AMD EPYC, Intel Xeon).", "melt and quench of the insulator on the channel with PET-MAD, 10 runs (232 atoms): 645 to 1,286 s each on 16 vCPUs (AMD EPYC, Intel Xeon).", "r²SCAN relaxation of the stack in our DFT code, 10 runs (232 atoms): 216 to 870 s each on 16 vCPUs (AMD EPYC, Intel Xeon)."]}